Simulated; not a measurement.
{"formula": "LaYIrO6", "space_group": "P-31c", "property": "band gap and magnetic moments under pressure", "method": {"name": "r²SCAN, from cells of slightly less and more volume with the shape and atoms relaxed, at 0 K", "program": "dft", "known_error": "In our tests of r²SCAN on nine mostly stiff crystals without moments, the gap's dE/d ln V was on average 1.0 eV from the measured one and its dE/dP 7 meV per GPa, though a soft crystal's error per GPa can be many times that, and those tests say nothing of a magnet's slopes."}, "notes": ["The slopes leave out spin–orbit coupling, which can change them.", "The remaining notes are on the crystal's structure and ground state.", "With spin–orbit coupling a gap in r²SCAN is usually too narrow, so it needn't be nearer the real one than the gap without.", "The magnetic orders were compared without spin–orbit coupling, which is strong on Ir, and can change which is lowest.", "r²SCAN can choose the wrong magnetic order, or give one to a crystal that really has none."], "caution": "Some of these results are doubtful; see the notes after them.", "structure": {"cell": {"a": 5.516, "c": 10.064}, "sites": [["La", "2b", 0, 0, 0], ["Y", "2c", "1/3", "2/3", 0.25], ["Ir", "2d", "2/3", "1/3", 0.25], ["O", "12i", 0.0428, 0.3803, 0.6409]], "relaxed_in": "r²SCAN", "starting_structure": "a calculated one from the Alexandria database"}, "values": {"gap_slope_with_pressure_meV_per_GPa": -4.9, "gap_slope_with_log_volume_eV": 0.58, "least_direct_gap_slope_with_log_volume_eV": 1.04, "log_moment_slope_with_log_volume": 0.12, "hydrostatic_bulk_modulus_GPa": 119}, "ground_state": {"method": "r²SCAN", "program": "dft", "energy_above_hull_meV_per_atom": 64, "band_gap_eV": 0.66, "band_gap_with_spin_orbit_eV": 0.54, "magnetic_order": "antiferromagnetic"}, "notes_on_the_results": {"notes": ["With 2% less and more volume (steps of 0.02 in ln V), and the shape and atoms relaxed, in the same magnetic order, the pressure changes by +2.44 and −2.30 GPa, which is a bulk modulus of 119 GPa. Each 1% of volume changes a by 0.14% and c by 0.72%.", "The r²SCAN gap changes by −11 meV when squeezed and by +12 meV when stretched, so dE/d ln V is 0.58 eV and dE/dP is −4.9 meV per GPa.", "The least direct gap changes by −21 meV when squeezed and by +20 meV when stretched, so its dE/d ln V is 1.04 eV and its dE/dP is −8.7 meV per GPa.", "The integral of the spin density's size, which is 0.33 μB per atom, changes by −0.25% when squeezed and by +0.23% when stretched, so d ln m/d ln V is 0.12.", "A slope of under 1 eV in the volume is within the method's error, so even its sign is unsure.", "The remaining notes are on the crystal's structure and ground state.", "The ground state's band edges weren't searched for again with spin–orbit coupling, so its gap with that may be too wide.", "Without a U, the gap in r²SCAN of a compound with moments on an open d shell can be several times too narrow."]}, "run_times": {"this_property": ["r²SCAN relaxation in a fixed cell, 7 runs (36 atoms, 72 k-points, spin-polarised): from 57 s (3 steps) to 1.7 min (6 steps) on 16 vCPUs (AMD EPYC), summing to 8.6 min.", "r²SCAN single point with band energies, 3 runs (36 atoms, 72 k-points, bands at 72 k-points, spin-polarised): 62 to 67 s each on 16 vCPUs (AMD EPYC), summing to 3.2 min.", "Together these used 3.1 vCPU-hours."]}}